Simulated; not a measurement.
{"material": "amorphous SiZrO₄ on GaSb", "family": "amorphous insulators on silicon, germanium and other cubic channels", "design": {"channel": "GaSb", "host": "Si", "guest": "Zr", "share": 0.5, "nitrogen": 0}, "what": "one periodic stack of amorphous SiZrO₄ and GaSb(001), with two interfaces", "formula": "Ga48Zr27O120Sb40Si27", "method": "A stack is periodic, with two abrupt interfaces on GaSb(001), and has no native oxide, interlayer, hydrogen or fixed charge. Both of the channel's faces end in Ga. The insulator has just enough extra anions to take the electrons of the faces' cut bonds. The insulator was melted and quenched between the faces by the learned potential PET-MAD, with every mass set to 25 u, under restraints that keep the channel whole, its back bonds free of anions, the anions apart and the film unpolarised. Then r²SCAN relaxed it for up to about eight steps at one k-point, with the channel's inner planes held, and lined up the two sides by the potentials at their atoms. The insulator's edges are medians over 6 cells of the glass alone, which PET-MAD quenched and r²SCAN relaxed. They are from PBE0 with 1/ε∞ of exact exchange, in one snapshot of PET-MAD's zero-point and 300 K vibrations. The channel's edges are HSE06's at r²SCAN's lattice, with the valence edge raised as spin–orbit coupling raises r²SCAN's. The code is our DFT code, but for the channel's lattice and spin–orbit shift and the glass's ε∞, which are VASP's.", "check_against_measurements": {"summary": "This method failed its check, against internal photoemission from one group on 12 channels and photoemission from seven groups on silicon. Between channels, a change in the insulator's conduction edge over the channel's valence edge was 0.68 eV off (root mean square), where 0.5 was allowed and predicting no change gives 0.70. A change of insulator was 0.69 eV off for electrons, against 0.64, and 0.87 for holes, against 0.92. Without silica, both were about twice as far off as predicting no change. Against internal photoemission, the conduction edges of insulators other than silica lay 0.5 eV too low on silicon, on average, and 0.5 eV too high on germanium. Barriers for holes were 0.7 eV too high on average, and Al₂O₃'s and HfO₂'s on silicon 0.9 to 2.3 eV too high. Nine of the alloy channels weren't compared, SiGe among them. The channel's gap, which the barrier for electrons subtracts, is unchecked, as are the density, the permittivity and the bonds.", "properties": {}}, "caveats": ["The potential feels no long-range field, and it sets where the ions near the interface end up, and so the interface's dipole. Melting eight pairs again in r²SCAN moved their mean barriers by up to 0.7 eV, and the standard errors leave that out.", "A stack has a gap if r²SCAN gives it over 0.3 eV at its one k-point. The others are averaged in, and the mean is unsound if they are the majority.", "By our own rule, a cell is partly crystallised if its cations' strongest Bragg peak is over half a perfect crystal's. Glassy ones have 0.15 to 0.4 of it, and some lie between.", "The hybrid's gaps of these glasses can miss those of real films by about 2 eV either way. Silica's is 9.9 eV against a measured 8.9 (Afanas'ev and Stesmans, 2000)."], "this_stack": {"electron_barrier_ev": 2.427, "hole_barrier_ev": 4.364, "r2scan_gap_at_one_k_point_ev": 1.069}, "mean_of_all_stacks": {"electron_barrier_ev": 2.404, "hole_barrier_ev": 4.388, "percent_with_a_gap": 100.0}, "partly_crystallised": false, "strongest_bragg_peak_of_the_cations": 0.19, "mean_atom_of_the_channel_faces": {"bonds_to_insulator_anions": 1.875, "bonds_to_insulator_cations": 0.062, "bonds_along_the_face": 0.0, "share_with_under_four_bonds": 0.188}, "largest_force_left_ev_angstrom": 0.089, "quench_ps": 13.8, "structure_from_learned_potential": {"lattice_angstrom": [[12.272, 0.0, 0.0], [0.0, 12.272, 0.0], [0.0, 0.0, 33.952]], "sites_fractional": [["Ga", 0.0308, 0.0316, 0.4579], ["Ga", 0.3077, 0.2791, 0.4535], ["Ga", 0.0248, 0.5152, 0.441], ["Ga", 0.2226, 0.742, 0.4452], ["Ga", 0.5323, 0.0023, 0.4583], ["Ga", 0.7989, 0.2893, 0.4405], ["Ga", 0.4853, 0.4921, 0.4644], ["Ga", 0.7845, 0.7385, 0.4545], ["Sb", 0.1429, 0.3644, 0.4079], ["Sb", 0.3956, 0.1218, 0.4103], ["Sb", 0.1228, 0.8931, 0.4049], ["Sb", 0.3858, 0.6326, 0.4121], ["Sb", 0.6264, 0.3883, 0.411], ["Sb", 0.8895, 0.124, 0.4063], ["Sb", 0.6459, 0.8704, 0.4121], ["Sb", 0.8806, 0.6242, 0.3995], ["Ga", 0.0071, 0.2556, 0.3616], ["Ga", 0.2591, 0.0076, 0.3622], ["Ga", 0.006, 0.7586, 0.3599], ["Ga", 0.2577, 0.5056, 0.3648], ["Ga", 0.5098, 0.2543, 0.3634], ["Ga", 0.7536, 0.0022, 0.3627], ["Ga", 0.505, 0.7553, 0.3646], ["Ga", 0.7471, 0.4995, 0.3603], ["Sb", 0.125, 0.125, 0.3163], ["Sb", 0.375, 0.375, 0.3163], ["Sb", 0.125, 0.625, 0.3163], ["Sb", 0.375, 0.875, 0.3163], ["Sb", 0.625, 0.125, 0.3163], ["Sb", 0.875, 0.375, 0.3163], ["Sb", 0.625, 0.625, 0.3163], ["Sb", 0.875, 0.875, 0.3163], ["Ga", 0.0, 0.0, 0.2711], ["Ga", 0.25, 0.25, 0.2711], ["Ga", 0.0, 0.5, 0.2711], ["Ga", 0.25, 0.75, 0.2711], ["Ga", 0.5, 0.0, 0.2711], ["Ga", 0.75, 0.25, 0.2711], ["Ga", 0.5, 0.5, 0.2711], ["Ga", 0.75, 0.75, 0.2711], ["Sb", 0.125, 0.375, 0.2259], ["Sb", 0.375, 0.125, 0.2259], ["Sb", 0.125, 0.875, 0.2259], ["Sb", 0.375, 0.625, 0.2259], ["Sb", 0.625, 0.375, 0.2259], ["Sb", 0.875, 0.125, 0.2259], ["Sb", 0.625, 0.875, 0.2259], ["Sb", 0.875, 0.625, 0.2259], ["Ga", 0.0, 0.25, 0.1807], ["Ga", 0.25, 0.0, 0.1807], ["Ga", 0.0, 0.75, 0.1807], ["Ga", 0.25, 0.5, 0.1807], ["Ga", 0.5, 0.25, 0.1807], ["Ga", 0.75, 0.0, 0.1807], ["Ga", 0.5, 0.75, 0.1807], ["Ga", 0.75, 0.5, 0.1807], ["Sb", 0.125, 0.125, 0.1355], ["Sb", 0.375, 0.375, 0.1355], ["Sb", 0.125, 0.625, 0.1355], ["Sb", 0.375, 0.875, 0.1355], ["Sb", 0.625, 0.125, 0.1355], ["Sb", 0.875, 0.375, 0.1355], ["Sb", 0.625, 0.625, 0.1355], ["Sb", 0.875, 0.875, 0.1355], ["Ga", 0.9945, 0.0064, 0.0906], ["Ga", 0.2487, 0.2496, 0.0887], ["Ga", 0.9953, 0.5045, 0.0893], ["Ga", 0.2496, 0.7488, 0.0933], ["Ga", 0.5052, 0.9945, 0.089], ["Ga", 0.75, 0.2528, 0.091], ["Ga", 0.5033, 0.4985, 0.0915], ["Ga", 0.7515, 0.7476, 0.0847], ["Sb", 0.1068, 0.3634, 0.0464], ["Sb", 0.3843, 0.1246, 0.0426], ["Sb", 0.1248, 0.8757, 0.0509], ["Sb", 0.3738, 0.6231, 0.0502], ["Sb", 0.6387, 0.3884, 0.0446], ["Sb", 0.869, 0.1314, 0.045], ["Sb", 0.6155, 0.8733, 0.0376], ["Sb", 0.8737, 0.6152, 0.0382], ["Ga", 0.9696, 0.2636, 0.9929], ["Ga", 0.2725, 0.97, 0.0063], ["Ga", 0.0339, 0.7281, 0.0039], ["Ga", 0.2336, 0.5004, 0.0124], ["Ga", 0.5603, 0.2176, 0.0085], ["Ga", 0.7341, 0.0251, 0.9976], ["Ga", 0.4481, 0.7665, 0.9989], ["Ga", 0.7547, 0.4722, 0.9812], ["Si", 0.1125, 0.1722, 0.8064], ["O", 0.6288, 0.1848, 0.893], ["O", 0.2363, 0.1481, 0.8165], ["Zr", 0.2928, 0.5397, 0.6649], ["O", 0.4789, 0.2637, 0.7523], ["Si", 0.1468, 0.2619, 0.8851], ["Zr", 0.5578, 0.802, 0.8456], ["Si", 0.8642, 0.9799, 0.7078], ["Zr", 0.4354, 0.4333, 0.7586], ["O", 0.1996, 0.8278, 0.5811], ["Si", 0.5433, 0.4709, 0.6156], ["O", 0.1304, 0.1027, 0.663], ["O", 0.384, 0.4986, 0.8854], ["O", 0.3369, 0.5264, 0.7236], ["Si", 0.5205, 0.1666, 0.7823], ["Zr", 0.2186, 0.6492, 0.7525], ["Si", 0.1118, 0.3293, 0.5647], ["O", 0.074, 0.9806, 0.6034], ["O", 0.6386, 0.1394, 0.7591], ["O", 0.5586, 0.2198, 0.8231], ["O", 0.947, 0.8606, 0.8032], ["O", 0.2514, 0.4795, 0.9584], ["O", 0.5617, 0.8405, 0.6686], ["O", 0.2581, 0.6807, 0.9268], ["Zr", 0.2767, 0.7789, 0.8411], ["Zr", 0.3332, 0.9241, 0.5724], ["Si", 0.1618, 0.996, 0.6395], ["O", 0.7966, 0.4475, 0.5298], ["O", 0.4972, 0.1013, 0.6906], ["O", 0.2675, 0.0288, 0.5357], ["O", 0.7076, 0.6536, 0.4867], ["Si", 0.6549, 0.2643, 0.6009], ["Zr", 0.0394, 0.5711, 0.8086], ["O", 0.7566, 0.9147, 0.6929], ["Zr", 0.089, 0.3796, 0.7359], ["O", 0.9391, 0.9998, 0.4981], ["O", 0.7625, 0.8241, 0.8351], ["O", 0.5865, 0.6296, 0.6906], ["Si", 0.518, 0.1981, 0.8682], ["O", 0.4416, 0.7412, 0.7232], ["O", 0.4817, 0.6755, 0.959], ["O", 0.3846, 0.4065, 0.8135], ["O", 0.354, 0.697, 0.7876], ["O", 0.8206, 0.2239, 0.7945], ["O", 0.9976, 0.3657, 0.544], ["O", 0.1635, 0.8097, 0.7411], ["O", 0.9187, 0.6953, 0.6847], ["O", 0.3677, 0.4107, 0.455], ["O", 0.4555, 0.3084, 0.8808], ["Zr", 0.8639, 0.6838, 0.6185], ["O", 0.9988, 0.3015, 0.68], ["Si", 0.2152, 0.1393, 0.5166], ["O", 0.5741, 0.2269, 0.6382], ["Si", 0.7527, 0.6519, 0.917], ["Si", 0.3651, 0.3879, 0.8608], ["Zr", 0.6886, 0.5683, 0.5333], ["O", 0.1564, 0.5485, 0.6218], ["O", 0.6751, 0.3833, 0.9476], ["O", 0.7809, 0.9263, 0.5434], ["O", 0.201, 0.4284, 0.5587], ["O", 0.7397, 0.7664, 0.6385], ["Zr", 0.2066, 0.841, 0.9286], ["O", 0.5167, 0.5665, 0.7682], ["Si", 0.6858, 0.8766, 0.6543], ["O", 0.7454, 0.2424, 0.7], ["Zr", 0.0669, 0.776, 0.6907], ["O", 0.5462, 0.514, 0.5109], ["O", 0.6255, 0.9325, 0.8705], ["O", 0.5631, 0.9973, 0.5092], ["Zr", 0.3404, 0.0233, 0.8329], ["O", 0.1422, 0.6212, 0.9916], ["O", 0.1562, 0.8879, 0.6654], ["O", 0.5699, 0.7577, 0.7898], ["O", 0.8537, 0.5681, 0.9037], ["Si", 0.8827, 0.0275, 0.9265], ["O", 0.934, 0.4548, 0.7785], ["Si", 0.4294, 0.6712, 0.5961], ["O", 0.8634, 0.1564, 0.9354], ["Si", 0.0725, 0.8538, 0.5888], ["O", 0.334, 0.8521, 0.9797], ["Zr", 0.9798, 0.7135, 0.9024], ["Zr", 0.1899, 0.2503, 0.6651], ["O", 0.1155, 0.7851, 0.8804], ["O", 0.0565, 0.2768, 0.7829], ["O", 0.995, 0.8408, 0.5486], ["O", 0.9742, 0.5314, 0.4942], ["O", 0.7538, 0.5131, 0.7129], ["O", 0.5372, 0.5894, 0.5905], ["O", 0.6591, 0.1497, 0.9773], ["Si", 0.638, 0.5082, 0.6924], ["O", 0.4317, 0.7162, 0.871], ["O", 0.8897, 0.3744, 0.9637], ["O", 0.2886, 0.9034, 0.8852], ["O", 0.8937, 0.0648, 0.6728], ["O", 0.1899, 0.6549, 0.691], ["Si", 0.7459, 0.9507, 0.8529], ["O", 0.0683, 0.5706, 0.9203], ["O", 0.8319, 0.049, 0.747], ["O", 0.0767, 0.1702, 0.9763], ["Si", 0.1831, 0.586, 0.9456], ["O", 0.1957, 0.9966, 0.9592], ["O", 0.6402, 0.661, 0.889], ["O", 0.1167, 0.624, 0.5512], ["O", 0.047, 0.7835, 0.9527], ["O", 0.7152, 0.6052, 0.9594], ["Zr", 0.7425, 0.2593, 0.9217], ["Si", 0.1133, 0.0901, 0.942], ["Zr", 0.8639, 0.2188, 0.6638], ["O", 0.0111, 0.4521, 0.8502], ["O", 0.0326, 0.6573, 0.7559], ["O", 0.0591, 0.2204, 0.8494], ["Zr", 0.4408, 0.1077, 0.6372], ["O", 0.4762, 0.0158, 0.587], ["O", 0.2441, 0.335, 0.8675], ["O", 0.8379, 0.9908, 0.8832], ["O", 0.4382, 0.0694, 0.7878], ["Zr", 0.4832, 0.6087, 0.9088], ["O", 0.8994, 0.3414, 0.474], ["Zr", 0.9544, 0.4334, 0.9079], ["O", 0.972, 0.9058, 0.7195], ["Si", 0.9147, 0.4209, 0.5122], ["Si", 0.7618, 0.1136, 0.7794], ["O", 0.0928, 0.3219, 0.6126], ["O", 0.4269, 0.4625, 0.6382], ["O", 0.6524, 0.1685, 0.568], ["O", 0.1371, 0.1138, 0.4792], ["Zr", 0.0741, 0.9126, 0.7756], ["O", 0.4343, 0.7859, 0.5745], ["Si", 0.1998, 0.5521, 0.5763], ["O", 0.1058, 0.6404, 0.452], ["O", 0.8214, 0.6911, 0.7751], ["O", 0.9999, 0.4951, 0.704], ["O", 0.1611, 0.4931, 0.7698], ["O", 0.1502, 0.2106, 0.5504], ["O", 0.0565, 0.0693, 0.7862], ["O", 0.6732, 0.9679, 0.6203], ["O", 0.172, 0.6657, 0.8157], ["O", 0.3218, 0.6014, 0.5837], ["O", 0.9353, 0.6807, 0.8405], ["Zr", 0.5861, 0.2347, 0.7022], ["O", 0.7407, 0.0348, 0.8165], ["O", 0.7882, 0.6587, 0.5688], ["Zr", 0.9244, 0.3298, 0.8193], ["O", 0.4341, 0.0988, 0.8715], ["O", 0.9052, 0.5275, 0.6255], ["O", 0.8257, 0.7626, 0.9152], ["O", 0.8459, 0.3322, 0.8772], ["O", 0.2103, 0.907, 0.8118], ["O", 0.1964, 0.2628, 0.7228], ["O", 0.5925, 0.3773, 0.5856], ["O", 0.1869, 0.4224, 0.6782], ["O", 0.1821, 0.7883, 0.4951], ["O", 0.3348, 0.2243, 0.6417], ["O", 0.0155, 0.0147, 0.9236], ["O", 0.3111, 0.2184, 0.5017], ["O", 0.8957, 0.79, 0.4899], ["O", 0.5599, 0.4109, 0.7113], ["Si", 0.4756, 0.693, 0.767], ["Si", 0.8629, 0.7627, 0.8114], ["Zr", 0.0537, 0.7009, 0.5061], ["O", 0.6457, 0.4758, 0.6461], ["Zr", 0.0294, 0.4544, 0.6474], ["Zr", 0.6389, 0.0092, 0.5627], ["O", 0.1827, 0.1495, 0.9068], ["O", 0.4209, 0.8774, 0.8278], ["O", 0.8229, 0.9617, 0.9612], ["O", 0.2916, 0.0039, 0.6242], ["Si", 0.8919, 0.8967, 0.521], ["O", 0.0756, 0.3301, 0.9158], ["Si", 0.5049, 0.7284, 0.6816], ["O", 0.0105, 0.7743, 0.6206], ["O", 0.7793, 0.2715, 0.6171], ["O", 0.4167, 0.6881, 0.6461], ["Zr", 0.8849, 0.5972, 0.7305]]}, "structure_after_r2scan": {"lattice_angstrom": [[12.272, 0.0, 0.0], [0.0, 12.272, 0.0], [0.0, 0.0, 33.952]], "sites_fractional": [["Ga", 0.0223, 0.0228, 0.4569], ["Ga", 0.304, 0.2693, 0.4539], ["Ga", 0.0205, 0.5082, 0.4394], ["Ga", 0.2178, 0.7345, 0.446], ["Ga", 0.5237, 0.9904, 0.4565], ["Ga", 0.7915, 0.2818, 0.4383], ["Ga", 0.4789, 0.4863, 0.4623], ["Ga", 0.7795, 0.7327, 0.4516], ["Sb", 0.1411, 0.359, 0.4085], ["Sb", 0.3926, 0.1162, 0.4098], ["Sb", 0.1203, 0.8861, 0.4057], ["Sb", 0.3817, 0.6291, 0.4122], ["Sb", 0.6224, 0.3847, 0.4106], ["Sb", 0.8869, 0.1199, 0.4054], ["Sb", 0.6449, 0.8669, 0.4107], ["Sb", 0.8794, 0.6183, 0.3984], ["Ga", 0.0058, 0.254, 0.3613], ["Ga", 0.2544, 0.003, 0.3622], ["Ga", 0.0039, 0.7559, 0.3596], ["Ga", 0.2543, 0.5017, 0.3647], ["Ga", 0.507, 0.2508, 0.363], ["Ga", 0.7519, 0.0007, 0.3617], ["Ga", 0.5017, 0.7517, 0.3641], ["Ga", 0.7438, 0.4956, 0.3597], ["Sb", 0.125, 0.125, 0.3163], ["Sb", 0.375, 0.375, 0.3163], ["Sb", 0.125, 0.625, 0.3163], ["Sb", 0.375, 0.875, 0.3163], ["Sb", 0.625, 0.125, 0.3163], ["Sb", 0.875, 0.375, 0.3163], ["Sb", 0.625, 0.625, 0.3163], ["Sb", 0.875, 0.875, 0.3163], ["Ga", 0.0, 0.0, 0.2711], ["Ga", 0.25, 0.25, 0.2711], ["Ga", 0.0, 0.5, 0.2711], ["Ga", 0.25, 0.75, 0.2711], ["Ga", 0.5, 0.0, 0.2711], ["Ga", 0.75, 0.25, 0.2711], ["Ga", 0.5, 0.5, 0.2711], ["Ga", 0.75, 0.75, 0.2711], ["Sb", 0.125, 0.375, 0.2259], ["Sb", 0.375, 0.125, 0.2259], ["Sb", 0.125, 0.875, 0.2259], ["Sb", 0.375, 0.625, 0.2259], ["Sb", 0.625, 0.375, 0.2259], ["Sb", 0.875, 0.125, 0.2259], ["Sb", 0.625, 0.875, 0.2259], ["Sb", 0.875, 0.625, 0.2259], ["Ga", 0.0, 0.25, 0.1807], ["Ga", 0.25, 0.0, 0.1807], ["Ga", 0.0, 0.75, 0.1807], ["Ga", 0.25, 0.5, 0.1807], ["Ga", 0.5, 0.25, 0.1807], ["Ga", 0.75, 0.0, 0.1807], ["Ga", 0.5, 0.75, 0.1807], ["Ga", 0.75, 0.5, 0.1807], ["Sb", 0.125, 0.125, 0.1355], ["Sb", 0.375, 0.375, 0.1355], ["Sb", 0.125, 0.625, 0.1355], ["Sb", 0.375, 0.875, 0.1355], ["Sb", 0.625, 0.125, 0.1355], ["Sb", 0.875, 0.375, 0.1355], ["Sb", 0.625, 0.625, 0.1355], ["Sb", 0.875, 0.875, 0.1355], ["Ga", 0.992, 0.0082, 0.0905], ["Ga", 0.2484, 0.2487, 0.0887], ["Ga", 0.9928, 0.5066, 0.0898], ["Ga", 0.2464, 0.7514, 0.0932], ["Ga", 0.5024, 0.9962, 0.0883], ["Ga", 0.7479, 0.2533, 0.0915], ["Ga", 0.4997, 0.5017, 0.0914], ["Ga", 0.7475, 0.7494, 0.0846], ["Sb", 0.1055, 0.3649, 0.0468], ["Sb", 0.3779, 0.1226, 0.0404], ["Sb", 0.1189, 0.8752, 0.0498], ["Sb", 0.3684, 0.6245, 0.0493], ["Sb", 0.6337, 0.3874, 0.0453], ["Sb", 0.8645, 0.1318, 0.0445], ["Sb", 0.6086, 0.8725, 0.0359], ["Sb", 0.8676, 0.6143, 0.0383], ["Ga", 0.9676, 0.269, 0.9952], ["Ga", 0.2639, 0.9676, 0.0043], ["Ga", 0.0252, 0.7279, 0.0038], ["Ga", 0.2277, 0.5035, 0.0118], ["Ga", 0.5535, 0.2193, 0.0087], ["Ga", 0.7279, 0.0247, 0.9976], ["Ga", 0.4379, 0.7651, 0.9966], ["Ga", 0.7449, 0.4684, 0.9826], ["Si", 0.0845, 0.1628, 0.8065], ["O", 0.6042, 0.1797, 0.893], ["O", 0.2096, 0.1387, 0.8145], ["Zr", 0.2745, 0.523, 0.6651], ["O", 0.46, 0.2502, 0.7507], ["Si", 0.1262, 0.2565, 0.8841], ["Zr", 0.5318, 0.8009, 0.8422], ["Si", 0.8433, 0.9677, 0.705], ["Zr", 0.4187, 0.4201, 0.7575], ["O", 0.1837, 0.8145, 0.5808], ["Si", 0.5217, 0.4546, 0.613], ["O", 0.117, 0.0806, 0.665], ["O", 0.3603, 0.4951, 0.8818], ["O", 0.3167, 0.5095, 0.7235], ["Si", 0.5004, 0.1551, 0.7816], ["Zr", 0.196, 0.6339, 0.7525], ["Si", 0.0952, 0.3174, 0.5628], ["O", 0.0575, 0.9643, 0.6047], ["O", 0.618, 0.1257, 0.7583], ["O", 0.5388, 0.21, 0.8221], ["O", 0.9264, 0.8457, 0.7999], ["O", 0.2406, 0.478, 0.9575], ["O", 0.542, 0.8226, 0.6667], ["O", 0.2432, 0.6768, 0.925], ["Zr", 0.2518, 0.7705, 0.8402], ["Zr", 0.3174, 0.9092, 0.5701], ["Si", 0.1481, 0.9756, 0.6402], ["O", 0.7843, 0.44, 0.5257], ["O", 0.4787, 0.0856, 0.6895], ["O", 0.2518, 0.0182, 0.5351], ["O", 0.6998, 0.6488, 0.4837], ["Si", 0.6318, 0.2472, 0.5988], ["Zr", 0.0177, 0.5581, 0.809], ["O", 0.7362, 0.9006, 0.6908], ["Zr", 0.0709, 0.3633, 0.7351], ["O", 0.9341, 0.9909, 0.4983], ["O", 0.7423, 0.8115, 0.8332], ["O", 0.5615, 0.6106, 0.6875], ["Si", 0.4954, 0.1922, 0.8673], ["O", 0.4194, 0.7251, 0.7208], ["O", 0.4667, 0.6715, 0.9568], ["O", 0.3638, 0.3956, 0.8114], ["O", 0.3323, 0.6855, 0.7861], ["O", 0.7988, 0.2125, 0.793], ["O", 0.9813, 0.3553, 0.5425], ["O", 0.1394, 0.7935, 0.7409], ["O", 0.9029, 0.6754, 0.6838], ["O", 0.363, 0.4015, 0.4544], ["O", 0.4345, 0.3042, 0.8791], ["Zr", 0.8486, 0.6677, 0.6177], ["O", 0.9813, 0.2835, 0.6769], ["Si", 0.204, 0.1299, 0.5152], ["O", 0.5536, 0.2094, 0.6366], ["Si", 0.7352, 0.6438, 0.9178], ["Si", 0.3432, 0.382, 0.8589], ["Zr", 0.6785, 0.5624, 0.5294], ["O", 0.1456, 0.5321, 0.6208], ["O", 0.6654, 0.3815, 0.9476], ["O", 0.7678, 0.9169, 0.5401], ["O", 0.1839, 0.4165, 0.5565], ["O", 0.7216, 0.7433, 0.6396], ["Zr", 0.1899, 0.8366, 0.9281], ["O", 0.4973, 0.5555, 0.767], ["Si", 0.667, 0.856, 0.6527], ["O", 0.7256, 0.2279, 0.698], ["Zr", 0.0477, 0.7589, 0.6901], ["O", 0.5343, 0.5108, 0.5098], ["O", 0.6076, 0.9254, 0.8684], ["O", 0.5434, 0.9764, 0.5081], ["Zr", 0.3144, 0.0169, 0.8324], ["O", 0.1316, 0.62, 0.9906], ["O", 0.1446, 0.866, 0.6652], ["O", 0.5461, 0.7501, 0.7872], ["O", 0.8381, 0.5618, 0.9045], ["Si", 0.8672, 0.0212, 0.9233], ["O", 0.9041, 0.4482, 0.7798], ["Si", 0.4107, 0.6564, 0.5937], ["O", 0.8465, 0.1501, 0.9284], ["Si", 0.0565, 0.839, 0.5887], ["O", 0.3224, 0.8494, 0.9769], ["Zr", 0.9622, 0.7064, 0.9023], ["Zr", 0.1668, 0.2315, 0.6638], ["O", 0.0991, 0.7764, 0.8791], ["O", 0.0297, 0.2668, 0.7824], ["O", 0.9797, 0.8292, 0.5487], ["O", 0.966, 0.5237, 0.4925], ["O", 0.7334, 0.4997, 0.71], ["O", 0.5177, 0.5744, 0.5895], ["O", 0.6538, 0.1528, 0.9768], ["Si", 0.6177, 0.4917, 0.6894], ["O", 0.4119, 0.7126, 0.8689], ["O", 0.8805, 0.373, 0.9651], ["O", 0.2667, 0.8996, 0.8831], ["O", 0.8718, 0.0512, 0.6693], ["O", 0.1687, 0.6365, 0.6909], ["Si", 0.7293, 0.9381, 0.851], ["O", 0.0526, 0.5646, 0.9199], ["O", 0.8111, 0.0398, 0.7435], ["O", 0.058, 0.1643, 0.9747], ["Si", 0.1684, 0.582, 0.9446], ["O", 0.1804, 0.9925, 0.958], ["O", 0.6222, 0.6448, 0.8904], ["O", 0.0959, 0.6133, 0.5522], ["O", 0.0323, 0.7788, 0.9514], ["O", 0.7062, 0.603, 0.9618], ["Zr", 0.7186, 0.249, 0.9233], ["Si", 0.0962, 0.0844, 0.9407], ["Zr", 0.8428, 0.2057, 0.6609], ["O", 0.9924, 0.4406, 0.8498], ["O", 0.012, 0.6394, 0.7547], ["O", 0.0356, 0.2133, 0.8495], ["Zr", 0.4193, 0.0901, 0.6363], ["O", 0.4581, 0.0005, 0.5864], ["O", 0.2231, 0.327, 0.8648], ["O", 0.824, 0.9748, 0.8808], ["O", 0.415, 0.0608, 0.7875], ["Zr", 0.4615, 0.6039, 0.907], ["O", 0.8939, 0.3349, 0.4709], ["Zr", 0.9342, 0.4249, 0.9083], ["O", 0.9517, 0.8947, 0.7167], ["Si", 0.9043, 0.4133, 0.5095], ["Si", 0.7428, 0.1014, 0.7774], ["O", 0.0765, 0.3088, 0.6108], ["O", 0.4051, 0.4476, 0.636], ["O", 0.6319, 0.151, 0.5661], ["O", 0.131, 0.1052, 0.4767], ["Zr", 0.0519, 0.9041, 0.7737], ["O", 0.4204, 0.7722, 0.573], ["Si", 0.1833, 0.5396, 0.5746], ["O", 0.102, 0.6322, 0.4519], ["O", 0.8007, 0.6755, 0.7741], ["O", 0.9774, 0.4733, 0.7034], ["O", 0.1382, 0.478, 0.7697], ["O", 0.134, 0.1994, 0.5483], ["O", 0.0259, 0.0587, 0.7879], ["O", 0.6569, 0.9431, 0.6173], ["O", 0.15, 0.6543, 0.8149], ["O", 0.3055, 0.5896, 0.5779], ["O", 0.9154, 0.6701, 0.8398], ["Zr", 0.5664, 0.2189, 0.7006], ["O", 0.7256, 0.0198, 0.8139], ["O", 0.774, 0.6495, 0.5678], ["Zr", 0.8961, 0.3221, 0.8199], ["O", 0.4102, 0.0937, 0.8702], ["O", 0.892, 0.5113, 0.6232], ["O", 0.8075, 0.7552, 0.9139], ["O", 0.8242, 0.3287, 0.8768], ["O", 0.1868, 0.8971, 0.8099], ["O", 0.1735, 0.2443, 0.7219], ["O", 0.567, 0.3583, 0.5835], ["O", 0.1683, 0.4053, 0.6781], ["O", 0.1752, 0.7762, 0.4966], ["O", 0.3132, 0.2075, 0.6417], ["O", 0.0005, 0.0077, 0.9216], ["O", 0.3023, 0.2088, 0.5023], ["O", 0.8883, 0.7824, 0.4881], ["O", 0.5409, 0.3959, 0.7095], ["Si", 0.4534, 0.6809, 0.7653], ["Si", 0.8423, 0.7487, 0.8101], ["Zr", 0.0435, 0.691, 0.5051], ["O", 0.6248, 0.4569, 0.6434], ["Zr", 0.0143, 0.4399, 0.6464], ["Zr", 0.6214, 0.9911, 0.5606], ["O", 0.1644, 0.1441, 0.9052], ["O", 0.396, 0.8722, 0.825], ["O", 0.8091, 0.9599, 0.9594], ["O", 0.2753, 0.9862, 0.6233], ["Si", 0.882, 0.8877, 0.5196], ["O", 0.0598, 0.3261, 0.9156], ["Si", 0.4825, 0.7116, 0.6791], ["O", 0.9941, 0.759, 0.6203], ["O", 0.7564, 0.2575, 0.6147], ["O", 0.3936, 0.6728, 0.6438], ["Zr", 0.8646, 0.5791, 0.7304]]}, "definitions": "The barrier for holes is the channel's valence edge less the insulator's, and that for electrons is the insulator's conduction edge less the channel's. By our own rule, the glass's valence edge passes over one filled level for every 20 anions, which in oxides usually puts it 0.2 to 0.7 eV under the highest, and with nitrogen can put it further. Its conduction edge passes over up to as many empty levels that are spread over fewer than ten atoms.", "run_times": ["r²SCAN and HSE06 on the channel's crystal in our DFT code (8 atoms): 64 s on 16 vCPUs (AMD EPYC).", "melt, quench and vibrations of the glass with PET-MAD, 6 runs (108 atoms): 3,154 to 3,234 s each on 4 vCPUs (AMD EPYC).", "r²SCAN relaxation of the glass in our DFT code, 6 runs (108 atoms): 109 to 678 s each on 16 vCPUs (AMD EPYC, Intel Xeon).", "levels of the glass in our DFT code, once with HSE06 and twice with dielectric-dependent PBE0, 6 runs (108 atoms): 219 to 726 s each on 16 vCPUs (AMD EPYC, Intel Xeon).", "melt and quench of the insulator on the channel with PET-MAD, 10 runs (262 atoms): 1,162 to 1,742 s each on 16 vCPUs (AMD EPYC).", "r²SCAN relaxation of the stack in our DFT code, 10 runs (262 atoms): 346 to 1,189 s each on 16 vCPUs (AMD EPYC, Intel Xeon)."]}